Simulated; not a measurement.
{"formula": "C9H14Br4", "space_group": "P-1", "property": "electric field gradients and quadrupole couplings", "method": {"name": "r²SCAN+rVV10", "program": "dft", "known_error": "In our tests on 74 crystals, 83 quadrupole couplings of various elements lay typically 10% from the measured ones, and within 25% four times in five, though small ones can be far off."}, "notes": ["The gradients are for atoms at rest. Vzz is the tensor's principal value of largest size. A coupling is the size of eQVzz/h, for the isotope's tabulated quadrupole moment Q (Stone, IAEA, INDC(NDS)-0833, 2021). A site's number counts its element's sites in the structure's order.", "Our tests had no ²H. Where water or a CH₃, NH₃ or NH₄ group turns, a measured coupling is an average, and can be far smaller.", "The remaining notes are on the crystal's structure and ground state.", "In a crystal of molecules, the gap in r²SCAN+rVV10 was typically 35 to 45% narrower than by G₀W₀ in our tests."], "caution": "Some of these results are doubtful; see the notes after them.", "structure": {"cell": {"a": 7.259, "b": 9.118, "c": 9.326, "alpha": 100.82, "beta": 91.84, "gamma": 99.24}, "sites": [["C", "2i", 0.0166, 0.2676, 0.253], ["C", "2i", 0.0511, 0.8337, 0.6413], ["C", "2i", 0.082, 0.7807, 0.9], ["C", "2i", 0.2476, 0.8315, 0.5927], ["C", "2i", 0.2876, 0.7597, 0.9147], ["C", "2i", 0.307, 0.6756, 0.5557], ["C", "2i", 0.3286, 0.612, 0.8197], ["C", "2i", 0.3488, 0.7695, 0.0751], ["C", "2i", 0.4198, 0.6318, 0.6775], ["H", "2i", 0.006, 0.3848, 0.3009], ["H", "2i", 0.002, 0.7139, 0.9704], ["H", "2i", 0.0318, 0.9502, 0.6811], ["H", "2i", 0.0719, 0.8991, 0.9422], ["H", "2i", 0.1651, 0.2655, 0.2395], ["H", "2i", 0.185, 0.5875, 0.5169], ["H", "2i", 0.2007, 0.5275, 0.7984], ["H", "2i", 0.2634, 0.8888, 0.5], ["H", "2i", 0.3422, 0.9053, 0.6803], ["H", "2i", 0.3776, 0.8564, 0.8848], ["H", "2i", 0.3955, 0.6753, 0.4631], ["H", "2i", 0.4249, 0.5634, 0.882], ["H", "2i", 0.466, 0.5249, 0.6326], ["H", "2i", 0.4525, 0.2836, 0.2948], ["Br", "2i", 0.1311, 0.2279, 0.5356], ["Br", "2i", 0.2296, 0.5928, 0.1496], ["Br", "2i", 0.2881, 0.9504, 0.2025], ["Br", "2i", 0.3774, 0.2175, 0.901]], "relaxed_in": "r²SCAN+rVV10", "starting_structure": "a measured one from the Crystallography Open Database"}, "values": {"sites": {"C1": {"Vzz_1e21_V_per_m2": -0.81, "asymmetry": 0.89}, "C2": {"Vzz_1e21_V_per_m2": 5.05, "asymmetry": 0.12}, "C3": {"Vzz_1e21_V_per_m2": 0.93, "asymmetry": 0.84}, "C4": {"Vzz_1e21_V_per_m2": 0.91, "asymmetry": 0.94}, "C5": {"Vzz_1e21_V_per_m2": 1.8, "asymmetry": 0.3}, "C6": {"Vzz_1e21_V_per_m2": -0.65, "asymmetry": 0.93}, "C7": {"Vzz_1e21_V_per_m2": 1.23, "asymmetry": 0.53}, "C8": {"Vzz_1e21_V_per_m2": -3.3, "asymmetry": 0.04}, "C9": {"Vzz_1e21_V_per_m2": -0.63, "asymmetry": 0.86}, "H1": {"Vzz_1e21_V_per_m2": 2.71, "asymmetry": 0.03, "isotope": "2H", "quadrupole_coupling_size_MHz": 0.187, "highest_NQR_line_MHz": 0.142}, "H2": {"Vzz_1e21_V_per_m2": 2.66, "asymmetry": 0.04, "isotope": "2H", "quadrupole_coupling_size_MHz": 0.184, "highest_NQR_line_MHz": 0.14}, "H3": {"Vzz_1e21_V_per_m2": 2.69, "asymmetry": 0.03, "isotope": "2H", "quadrupole_coupling_size_MHz": 0.186, "highest_NQR_line_MHz": 0.14}, "H4": {"Vzz_1e21_V_per_m2": 2.73, "asymmetry": 0.03, "isotope": "2H", "quadrupole_coupling_size_MHz": 0.189, "highest_NQR_line_MHz": 0.143}, "H5": {"Vzz_1e21_V_per_m2": 2.74, "asymmetry": 0.04, "isotope": "2H", "quadrupole_coupling_size_MHz": 0.189, "highest_NQR_line_MHz": 0.144}, "H6": {"Vzz_1e21_V_per_m2": 2.72, "asymmetry": 0.02, "isotope": "2H", "quadrupole_coupling_size_MHz": 0.188, "highest_NQR_line_MHz": 0.142}, "H7": {"Vzz_1e21_V_per_m2": 2.72, "asymmetry": 0.04, "isotope": "2H", "quadrupole_coupling_size_MHz": 0.188, "highest_NQR_line_MHz": 0.143}, "H8": {"Vzz_1e21_V_per_m2": 2.74, "asymmetry": 0.04, "isotope": "2H", "quadrupole_coupling_size_MHz": 0.19, "highest_NQR_line_MHz": 0.144}, "H9": {"Vzz_1e21_V_per_m2": 2.71, "asymmetry": 0.03, "isotope": "2H", "quadrupole_coupling_size_MHz": 0.187, "highest_NQR_line_MHz": 0.142}, "H10": {"Vzz_1e21_V_per_m2": 2.62, "asymmetry": 0.03, "isotope": "2H", "quadrupole_coupling_size_MHz": 0.181, "highest_NQR_line_MHz": 0.137}, "H11": {"Vzz_1e21_V_per_m2": 2.75, "asymmetry": 0.04, "isotope": "2H", "quadrupole_coupling_size_MHz": 0.19, "highest_NQR_line_MHz": 0.144}, "H12": {"Vzz_1e21_V_per_m2": 2.71, "asymmetry": 0.06, "isotope": "2H", "quadrupole_coupling_size_MHz": 0.187, "highest_NQR_line_MHz": 0.143}, "H13": {"Vzz_1e21_V_per_m2": 2.74, "asymmetry": 0.04, "isotope": "2H", "quadrupole_coupling_size_MHz": 0.189, "highest_NQR_line_MHz": 0.144}, "H14": {"Vzz_1e21_V_per_m2": 2.74, "asymmetry": 0.02, "isotope": "2H", "quadrupole_coupling_size_MHz": 0.189, "highest_NQR_line_MHz": 0.143}, "Br1": {"Vzz_1e21_V_per_m2": 65.6, "asymmetry": 0.04, "Vzz_axis": "towards a neighbouring C", "isotope": "79Br", "quadrupole_coupling_size_MHz": 490, "highest_NQR_line_MHz": 245}, "Br2": {"Vzz_1e21_V_per_m2": 81.3, "asymmetry": 0.04, "Vzz_axis": "towards a neighbouring C", "isotope": "79Br", "quadrupole_coupling_size_MHz": 607, "highest_NQR_line_MHz": 304}, "Br3": {"Vzz_1e21_V_per_m2": 80.6, "asymmetry": 0.02, "Vzz_axis": "towards a neighbouring C", "isotope": "79Br", "quadrupole_coupling_size_MHz": 602, "highest_NQR_line_MHz": 301}, "Br4": {"Vzz_1e21_V_per_m2": 81.1, "asymmetry": 0.02, "Vzz_axis": "towards a neighbouring C", "isotope": "79Br", "quadrupole_coupling_size_MHz": 605, "highest_NQR_line_MHz": 303}}}, "ground_state": {"method": "r²SCAN+rVV10", "program": "dft", "energy_above_hull_meV_per_atom": 92, "magnetic_order": "none"}, "notes_on_the_results": {"notes": ["By Löwdin's projections, Br2's p orbital along the axis of Vzz holds 1.17 electrons, and the two across it 1.94 each on average; Br3's p orbital along the axis of Vzz holds 1.17 electrons, and the two across it 1.94 each on average; Br4's p orbital along the axis of Vzz holds 1.18 electrons, and the two across it 1.95 each on average. These counts move charge from anions to cations, so they compare only between sites with like neighbours, and to about 0.03 electron. In our tests such counts followed large changes of a gradient, but not always those of about 10%.", "Where the asymmetry is near 1, Vzz's sign and axis say little."]}, "run_times": {"this_property": ["r²SCAN+rVV10 single point with electric field gradients (54 atoms, 72 k-points): 24 s on 16 vCPUs (AMD EPYC).", "r²SCAN+rVV10 single point (54 atoms, 72 k-points): 49 s on 16 vCPUs (Intel Xeon).", "Together these used 19 vCPU-minutes."]}}